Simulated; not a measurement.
{"formula": "TaCoSn", "space_group": "F-43m", "property": "point defect", "of": {"defect": "Ta vacancy"}, "method": {"name": "HSE06 supercell at one k-point, with the atoms held where r²SCAN left them after a search in PBEsol, and corrected for its size", "program": "VASP 6.6.1, with our DFT code for the band gap and the permittivities, and pydefect 0.10.1 for the correction"}, "notes": ["Each charge's spin was chosen at a k-point that splits degenerate levels, and in PBEsol unless another came close there, so a higher one may be the true one.", "HSE06 may make the gap of a non-magnetic compound of Co far too wide, as it does pyrite's by over 1 eV, so levels may lie nearer one edge or both than is given.", "The remaining notes are on the crystal's structure and ground state.", "In an intermetallic compound, boride, carbide or silicide of a transition metal, the gap in r²SCAN can be too wide as well as too narrow."], "structure": {"cell": {"a": 5.919}, "sites": [["Ta", "4a", 0, 0, 0], ["Co", "4c", 0.25, 0.25, 0.25], ["Sn", "4b", 0.5, 0.5, 0.5]], "relaxed_in": "r²SCAN", "starting_structure": "a calculated one from the Materials Cloud three-dimensional crystals database, as copied in the data set Massive Atomic Diversity"}, "values": {"host_band_gap_eV": 1.52, "stable_charges": null, "transition_levels": [{"charges": "0/-1", "above_valence_band_eV": null, "below_conduction_band_eV": null}, {"charges": "-1/-2", "above_valence_band_eV": null, "below_conduction_band_eV": null}, {"charges": "-2/-3", "above_valence_band_eV": null, "below_conduction_band_eV": null}]}, "ground_state": {"method": "r²SCAN", "program": "our DFT code", "energy_above_hull_meV_per_atom": 0, "magnetic_order": "none"}, "notes_on_the_results": {"notes": ["Charges from +3 to −3 were calculated, in a supercell of 48 atoms whose images lie 10.3 Å apart. There, at one mean-value k-point, away from Γ, VASP relaxed 17 defect structures with PBEsol, and then, with r²SCAN, the best at each charge that the defect held. A relaxation stops, often at its first step in the second functional, once it is predicted to gain under 4 meV more in the first or 8 meV in the second, and that gain is counted. One that runs out of steps may have up to 50 meV left. The size correction (after Kumagai and Oba) uses a static permittivity of 29.", "VASP then ran HSE06 on four of the defect's structures and on the perfect cell, with the atoms held. Those are the states that were stable in r²SCAN or might become so, and the hybrid hasn't tested any other charge. The valence-band top is the perfect cell's highest level, moved by r²SCAN's step from its k-point to the true top, and the gap of 1.5 eV is HSE06's by our DFT code. These values leave out spin–orbit coupling, which narrows the ground state's gap by 0.02 eV.", "The study in r²SCAN has these doubts. A separate search, for the crystal's doping limits, found this defect lower, with a formation energy at the valence-band top of 7.26 eV at a charge of −4 and 8.64 eV at −5. So which charges are stable isn't settled, nor is any level or energy that this undercuts. Whether a charge more positive than 0 is stable isn't known, since that turns on an energy that this method can't give. The hybrid ran only on its structures, so a level beside a charge of −4 and −5 isn't settled here either.", "As the Fermi level rises through the gap, the defect's charge seems to go from 0 to −1, then −2, then −3. (0/−1) isn't settled: at a charge of 0, a further hole may well be held like the one before it, but this method can't show by how much. (−1/−2) isn't settled, and came out 1.27 eV above the valence-band top and 0.26 eV below the conduction-band bottom. (−2/−3) isn't settled, and came out 1.42 eV above the valence-band top and 0.10 eV below the conduction-band bottom. It isn't known whether the defect can turn positive.", "Counting from the valence-band top, the study from r²SCAN's energies, in the same gap, has (+1/−1) unsettled at 0.67 eV; (−1/−2) at 0.86 eV; (−2/−3) at 1.29 eV. Not all of that study's levels are settled.", "At a charge of −1, with two unpaired electrons and 75% of the atoms' spin on four Co, its 4 nearest Co (at first 2.56 Å away) move by under 0.05 Å on average, and its 6 nearest Sn (at first 2.96 Å away) move by under 0.05 Å on average. At a charge of −2, with three unpaired electrons and 76% of the atoms' spin on four Co, its 4 nearest Co (at first 2.56 Å away) move about 0.05 Å outwards, and its 6 nearest Sn (at first 2.96 Å away) move about 0.05 Å inwards. At a charge of −3, with two unpaired electrons and 61% of the atoms' spin on two Co, its 4 nearest Co (at first 2.56 Å away) move about 0.1 Å outwards, and its 6 nearest Sn (at first 2.96 Å away) move about 0.1 Å inwards.", "At a charge of −1 the host's own atoms have taken moments in the hybrid, which the runs without spin lack. That can make it far too stable, so these levels and energies can't be trusted. That near the conduction-band bottom, and at so high a charge, (−1/−2) and (−2/−3) may not lie in the gap at all, given the error of the correction for the cell's size."], "on_the_method": {"known_error": "This sort of defect wasn't checked systematically, but donors' levels deeper than 0.1 eV were 0.3 eV from measured ones on average, and anion vacancies' 0.5 eV."}}, "run_times": {"this_property": ["Our DFT code, r²SCAN single point (3 atoms, 6×6×6 k-mesh): 5 s on 4 vCPUs (Intel Xeon).", "Our DFT code, HSE06 single point with band energies (3 atoms, 7×7×7 k-mesh, bands at 4 k-points): 23 s on 16 vCPUs (Intel Xeon).", "Our DFT code, r²SCAN single point with band energies (3 atoms, 7×7×7 k-mesh, bands at 4 k-points): 5 s on 4 vCPUs (Intel Xeon).", "Our DFT code, r²SCAN DFPT Γ-point phonons, permittivity and Born charges with their ground state (3 atoms, 7×7×7 k-mesh, further k-points of its own for the field's response): 10 s on 4 vCPUs (Intel Xeon).", "pydefect, finite-size charge corrections, 24 runs: 1 to 4 s each on 4 vCPUs, summing to 51 s.", "Its runs, timed or not, include those on the perfect crystal, and the semilocal search for the defect's structures."]}}